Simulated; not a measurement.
{"formula": "Sc2ZrGa2", "space_group": "P4/mbm", "property": "a calculation that gave no result", "of": {"calculation": "magnetocrystalline anisotropy", "settings": {"functional": "r2SCAN", "self-consistent": false}}, "method": {"name": "magnetocrystalline anisotropy, for the crystal as relaxed in r²SCAN", "program": "dft"}, "notes": ["The remaining notes are on the crystal's structure and ground state.", "r²SCAN can give a metal moments that are too large, or that the real one lacks, and can choose the wrong order."], "structure": {"cell": {"a": 7.562, "c": 3.536}, "sites": [["Sc", "4g", 0.1759, 0.6759, 0], ["Zr", "2b", 0, 0, 0.5], ["Ga", "4h", 0.3762, 0.8762, 0.5]], "relaxed_in": "r²SCAN", "starting_structure": "a calculated one from the Alexandria database"}, "ground_state": {"method": "r²SCAN", "program": "dft", "energy_above_hull_meV_per_atom": 94, "magnetic_order": "ferromagnetic"}, "notes_on_the_results": {"notes": ["The anisotropy is not settled, since the spins' response to spin–orbit coupling could not be solved."]}, "run_times": {"this_calculation": ["r²SCAN single point with force-theorem magnetic anisotropy, stopped by an error (10 atoms, 275 k-points, spin-polarised): 24 s on 16 vCPUs (AMD EPYC)."]}}